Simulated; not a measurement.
{"formula": "Lu2Ti4O11", "space_group": "C2/c", "property": "point defect", "of": {"defect": "Ti vacancy", "site": ["Ti", "8f", 0.0319, 0.4815, 0.4031]}, "method": {"name": "r²SCAN supercell at one k-point, searched from several starting structures in PBEsol, corrected for its size, and set against HSE06's band edges", "program": "VASP 6.6.1, with our DFT code for the band edges and the permittivity, and pydefect 0.10.1 for the correction"}, "notes": ["At a charge of −2 or above, the vacancy's holes can bond the anions around it in many ways. So further starting structures brought those anions together, or moved one towards the empty site. The most promising new structures, if any, were also relaxed in r²SCAN, and count where it finds them clearly lower. A still lower one isn't ruled out.", "The remaining notes are on the crystal's structure and ground state.", "In a wide-gap oxide of Ti, V, Nb, Ta, Mo or W, the gap in r²SCAN is typically 0 to 15% below the measured edge of absorption, by our tests."], "values": {"host_band_gap_eV": 4.81, "stable_charges": [2, 1, 0, -1, -2, -4], "transition_levels": [{"charges": "+2/+1", "above_valence_band_eV": 1.19, "below_conduction_band_eV": 3.62}, {"charges": "+1/0", "above_valence_band_eV": 1.23, "below_conduction_band_eV": 3.58}, {"charges": "0/-1", "above_valence_band_eV": 1.63, "below_conduction_band_eV": 3.18}, {"charges": "-1/-2", "above_valence_band_eV": 2.0, "below_conduction_band_eV": 2.81}, {"charges": "-2/-4", "above_valence_band_eV": 2.14, "below_conduction_band_eV": 2.67}], "formation_energy_with_fermi_level_at_valence_band_top_eV": {"+2": 3.52, "+1": 4.72, "0": 5.94, "-1": 7.57, "-2": 9.57, "-3": 11.94, "-4": 13.85}, "formation_energy_with_fermi_level_in_mid_gap_eV": 4.23, "growth_for_these_energies": {"favours_the_defect": "most", "chemical_potentials_from_elements_at_0_K_eV": {"Ti": -7.78}, "in_equilibrium_with": ["O₂ gas at 1000 K and 1 bar", "solid TiO₂ from the Materials Project"]}, "opposite_growth": {"chemical_potentials_from_elements_at_0_K_eV": {"Ti": -2.41}, "in_equilibrium_with": ["solid TiO₂ from the Materials Project", "solid Lu₂Ti₂O₇ (structure by analogy)", "solid Lu₃Ti₄O₁₂ (structure by analogy)"], "adds_to_formation_energy_eV": 5.37}, "unpaired_electrons": {"+2": 0, "+1": 1, "0": 0, "-1": 1, "-2": 0, "-4": 0}}, "structure": {"cell": {"a": 13.235, "b": 4.991, "c": 12.79, "beta": 111.08}, "sites": [["Lu", "8f", 0.1883, -0.0021, 0.1156], ["Ti", "8f", 0.0319, 0.4815, 0.4031], ["Ti", "8f", 0.1118, 0.0161, 0.8236], ["O", "4e", 0, 0.6819, 0.25], ["O", "8f", 0.0427, 0.1607, 0.1681], ["O", "8f", 0.0763, 0.3504, 0.5551], ["O", "8f", 0.1275, 0.2024, 0.9545], ["O", "8f", 0.1641, 0.3103, 0.39], ["O", "8f", 0.2202, 0.1539, 0.7885]], "relaxed_in": "r²SCAN", "starting_structure": "a guess, made by putting other elements into another crystal's structure, and relaxing or resizing it with learned potentials"}, "ground_state": {"method": "r²SCAN", "program": "our DFT code", "energy_above_hull_meV_per_atom": 5, "magnetic_order": "none"}, "notes_on_the_results": {"notes": ["Charges from +2 to −4 were calculated, in a supercell of 102 atoms whose images lie 10.0 Å apart. There, at one mean-value k-point, away from Γ, VASP relaxed 78 defect structures with PBEsol, and then, with r²SCAN, the best at each charge that the defect held. A relaxation stops, often at its first step in the second functional, once it is predicted to gain under 4 meV more in the first or 8 meV in the second, and that gain is counted. One that runs out of steps may have up to 50 meV left. The size correction (after Kumagai and Oba) uses a static permittivity of 18 to 47 by axis. Of two sites it is on the one that is lowest at a charge of −4, by 0.18 eV in PBEsol. Its other charges were started only there, and on another site its levels may differ.", "Aligned by the mean electrostatic potential, HSE06's valence-band top lies 0.70 eV below r²SCAN's, and its conduction-band bottom 0.59 eV above r²SCAN's, whose gap is 3.51 eV with the supercell's settings. Unless it is said below, a deep level stays put while those edges move, so its depth changes by that edge's shift.", "The level (−2/−4) takes more than one electron at once (negative U), and there the charge −3 lies 0.23 eV higher.", "At a charge of −4, its 6 nearest O (at first 1.89 to 2.10 Å away) move about 0.25 Å outwards. At a charge of −2, its 6 nearest O (at first 1.89 to 2.10 Å away) move by up to 0.4 Å outwards and 0.2 Å inwards, and two O have formed a bond of 1.48 Å. At a charge of −1, with one unpaired electron and 89% of the atoms' spin on two O, its 6 nearest O (at first 1.89 to 2.10 Å away) move by up to 0.3 Å outwards and 0.2 Å inwards, and two O have formed a bond of 1.32 Å. At a charge of 0, one O atom nearby moves 1.5 Å towards the site, and then has 2 O at 1.46 Å. At a charge of +1, with one unpaired electron and 74% of the atoms' spin on three O, one O atom nearby moves 1.5 Å towards the site, and then has 2 O at 1.37 Å.", "These energies put the crystal 5 meV per atom above its competing phases of other formulas, which is within the functional's error, so it is taken as level with them, which narrows the chemical potentials' range or fixes them.", "At a charge of −2 the defect can capture an electron from the conduction-band bottom, which frees 2.44 eV. Its luminescence isn't settled, since with the atoms held the charge of −3 didn't stay on the defect, so these numbers are only for information. The atoms then move, by 6.2 amu^½ Å in mass-weighted distance, and give 2.27 eV to phonons, so the emission peaks at 0.17 eV. Of that relaxation, 0.10 eV is the correction for the cell's size, mostly for the ions' polarisation beyond it. The motion and its forces are only those within the cell. By the forces that set off that motion, the phonons' mean energy is 13 meV, and so the Huang–Rhys factor is 168. That makes the band 0.41 eV wide at half its height in the cold, and 0.81 eV at 300 K. The two states' parabolas cross 0.00 eV up, which is the classical barrier to capture without light. Any error in HSE06's gap passes into these energies. This capture is at the level (−2/−3), 2.37 eV above the valence-band top and 2.44 eV below the conduction-band bottom. That isn't among the levels above, since the state at a charge of −3 misses being stable by 0.23 eV where it comes nearest. In that state, with one unpaired electron and 74% of the atoms' spin on two O, its 6 nearest O (at first 1.89 to 2.10 Å away) move about 0.2 Å outwards.", "O₂ is taken as no richer than at 1000 K and 1 bar, and all else is at 0 K. With the Fermi level less than 1.35 eV below the conduction-band bottom its energy is below zero, so it would form until it had pushed the Fermi level back.", "The size correction reaches 1.5 eV, so the energy at a charge of −4 is less sure. The charge +1 is stable by only 0.02 eV, which is within this method's error, so it may not be stable at all. Its structure at a charge of +2 isn't described here, and may differ by bonds that are broken or made. Only the nearest neighbours are listed, so longer bonds may be left out. In such a compound of Ti, HSE06's gap may be too wide as well as too narrow, and the levels' depths err with it. The edges' error also passes into the formation energies of charged states, and of those with a shallow or localised carrier."], "on_the_method": {"known_error": "This sort of defect wasn't checked systematically, but donors' levels deeper than 0.1 eV were 0.4 eV from measured ones on average, and anion vacancies' 0.6 eV; formation energies were 0.5 eV off for Schottky and Frenkel pairs, nearly all in halides, and a like calculation of neutral oxygen vacancies was 0.8 eV off."}}, "run_times": {"this_property": ["Our DFT code, r²SCAN single point (34 atoms, 30 k-points): 36 s on 4 vCPUs (Intel Xeon).", "Our DFT code, HSE06 single point with band energies (34 atoms, 25 k-points, bands at 5 k-points): 3.6 min on 16 vCPUs (AMD EPYC).", "Our DFT code, r²SCAN single point with band energies (34 atoms, 54 k-points, bands at 4 k-points): 7 s on 16 vCPUs (AMD EPYC).", "Our DFT code, r²SCAN DFPT Γ-point phonons, permittivity and Born charges with their ground state (34 atoms, 30 k-points, further k-points of its own for the field's response): 2.1 min on 16 vCPUs (AMD EPYC).", "pydefect, finite-size charge corrections, 68 runs: 2 to 3 s each on 4 vCPUs, summing to 2.8 min.", "Its runs, timed or not, include those on the perfect crystal, and any on an element, but not those behind its hull of competing phases."]}}